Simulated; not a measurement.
{"formula": "Ce4SnSe3", "space_group": "I4/mmm", "property": "Bader charges", "method": {"name": "r²SCAN+rVV10, with Bader's analysis of the density", "program": "our DFT code", "known_error": "In our tests on over 100 crystals, our DFT code's and VASP's mean charges of an element differed by 0.01 e in the median, and by about 0.3 e at most, in perchlorates, where our DFT code's match a calculation with all the electrons."}, "notes": ["Sites are numbered by element in the order of the structure's list, and are given only where an element's atoms differ by 0.05 e or more.", "A Bader charge is not an oxidation state: in a salt it's usually smaller, and in an alloy it also counts how the atoms share the space.", "Our own script averages the atoms' charges, and gives any maximum of the density on a bond between two like atoms of a non-metal or metalloid to those atoms.", "Electrons between the atoms, as in an electride, count as an atom's unless the density has a maximum there.", "The values leave out spin–orbit coupling.", "The remaining notes are on the crystal's structure and ground state.", "r²SCAN leaves the 4f electron of trivalent Ce at the Fermi level, which can make an insulator a metal. A partly filled 4f shell has several states in r²SCAN, and a calculation can end in one that is up to 0.1 eV per atom above the lowest.", "r²SCAN+rVV10 can give a metal moments that are too large, or that the real one lacks, and can choose the wrong order."], "caution": "The crystal's structure or ground state is in some doubt; see the notes after the results.", "values": {"mean_charges_e": {"Ce": 1.52, "Sn": -1.73, "Se": -1.45}, "charges_of_unlike_sites_e": {"Ce1": 1.49, "Ce2": 1.55}, "mean_basin_volumes_Å3": {"Ce": 23.0, "Sn": 40.3, "Se": 33.1}}, "structure": {"cell": {"a": 6.145, "c": 12.28}, "sites": [["Ce", "4c", 0, 0.5, 0], ["Ce", "4e", 0, 0, 0.2548], ["Sn", "2a", 0, 0, 0], ["Se", "2b", 0, 0, 0.5], ["Se", "4d", 0, 0.5, 0.25]], "relaxed_in": "r²SCAN+rVV10", "starting_structure": "a calculated one from the Open Quantum Materials Database"}, "ground_state": {"method": "r²SCAN+rVV10", "program": "our DFT code", "energy_above_hull_meV_per_atom": 0, "magnetic_order": "antiferromagnetic", "kind_of_order_is_decided_in_this_method": false}, "notes_on_the_results": {"notes": ["The remaining notes are on the crystal's structure and ground state.", "The magnetic order is undecided, since the lowest states are too close to rank with confidence.", "Spin–orbit coupling takes the ground state's density of states at the Fermi level from 0.57 to 0.25 per eV per atom. So large a change may come from a sharp peak, and is then unreliable."]}, "run_times": {"this_property": ["Our DFT code, r²SCAN+rVV10 single point with Bader charges (16 atoms, 196 k-points, spin-polarised): 4.6 min on 16 vCPUs (AMD EPYC)."]}}